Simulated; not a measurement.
{"reaction": "[Sr(H₂O)₉]²⁺ + C₄H₄O₆²⁻ ⇌ [Sr(C₄H₄O₆)(H₂O)₆] + 3 H₂O", "what": "Binding of C₄H₄O₆²⁻, to give Sr(II) with 1 × L-tartrate, at a net charge of 0", "ligand": {"name": "L-tartrate", "as_a_neutral_molecule": "C₄H₆O₆", "SMILES_without_its_movable_protons,_and_with_its_donors_numbered": "[O-:2]C(=[O:3])[C@H]([O-:1])[C@@H]([O-:6])C([O-:4])=[O:5]"}, "about": "An equilibrium in water at 25 °C and infinite dilution, of the sort that decides what wet etches, cleans and polishes dissolve and keep in solution. A complex here has one central atom, and is given in its lowest form found, with whatever number of bound waters that has. Ions and ligands are crossed to fill series, so many of these species would really precipitate, polymerise or react further, or form too slowly to be seen, and none of that is considered.", "series": ["Binding of C₄H₄O₆²⁻, to give M(II) with 1 × L-tartrate, at a net charge of 0", "Binding of L, with a charge of −2, to give Sr(II) with 1 × L, at a net charge of 0", "Binding of C₄H₄O₆²⁻, to give Sr(II) with n × L-tartrate, at a net charge of +2 − 2n"], "method": {"solvent": "There are two models of the water, both inside a continuum. The fuller one gives each solute 12 explicit outer waters, beyond any that are bound to its centre. The other has no outer waters. The continuum has no hydrogen bonds, and hydrates small or highly charged ions too weakly, so without outer waters a reaction that neutralises charge is often too favourable by many powers of ten.", "structures": "The learned potential OrbMol-v2, with a cheap continuum and corrections from DFT, searched the number of bound waters, the donors, the protons' places, the shape and the conformation. The lowest forms were then relaxed in B3LYP-D4 by PySCF, in C-PCM water with SMD's radii, with def2-SVP on H to F, def2-TZVP on heavier atoms (less the main groups' f functions), and diffuse functions on N, chalcogens and halogens. They were ranked by their free energy in ωB97M-V, the main method, less 8 kJ/mol for each bound water, which is our estimate of its gain from outer waters. The lowest was given outer waters, as were any close second and any likely form with one or two more bound waters, which may last only among outer ones. The lowest of those was then taken, by that method and the potential's vibrations, or by DFT's own where those were in doubt. It's used in every method. The model with no outer waters uses the form from which that cluster was begun, which needn't be its own lowest. Except under its clusters, a species is described below as it is with no outer waters.", "outer_waters": "The learned potential searched about 250 arrangements of the outer waters on that form, and B3LYP-D4 relaxed the whole of the likeliest cluster in which the solute keeps its protons and ligands. Its vibrations are from one-sided differences of DFT's forces, less the potential's estimate of their anharmonic error. A solute X has the chemical potential of X(H₂O)₁₂, less that of (H₂O)₁₂ at a twelfth of the liquid's concentration. One minimum so stands for the liquid's many arrangements. Bound waters may come off as it relaxes, which leaves more than 12 outer ones, and those further ones are subtracted at water's own chemical potential. The solute's conformation isn't searched again among the waters, so it may keep an inner hydrogen bond that they would really open. A free ligand, or an ion with only water's ligands, usually has the mean of two or three independent searches. Any CCSD(T) value with outer waters is ωB97M-V's, plus what CCSD(T) changes in the reaction without them, in which each proton is for this counted as H₃O⁺ less H₂O. There is none if a species has another form among the waters.", "free_energies": "All methods share the terms for nuclear motion: a rigid rotor with B3LYP-D4's unscaled harmonic vibrations, from differences of its forces, with Grimme's free-rotor entropy for modes under about 100 cm⁻¹. Small imaginary wavenumbers, which waters' nearly free turns often give, count as real. The terms include the spin's multiplicity and the symmetry number, which for a complex and its clusters is that of its donors on the nearest ideal polyhedron, halved if it's chiral and its ligand isn't. A linear complex has the whole molecule's, if that is larger. Other forms, conformers and orbital degeneracy aren't counted. Solutes are at 1 mol/L, and water is the pure liquid.", "energies": "Final energies are single points by PySCF, in the def2-TZVPD basis with density fitting, in SMD's continuum of water at 25 °C, with SMD18's radii for Br and I and at least 2 Å for each metal. Elements past Kr have def2's scalar-relativistic core potentials, and there is no other relativity, no spin–orbit coupling and no counterpoise correction. The second continuum is C-PCM, with 1.2 times the van der Waals radii (1.32 Å for H, and at least 2.4 Å for metals) and no surface tensions. The values in a vacuum are on the same structures. There most ions with two or more negative charges don't bind their last electrons, which only the basis holds in.", "water": "With outer waters, a water molecule's chemical potential is the step from (H₂O)₁₂ to (H₂O)₁₃, by the means of about 16 searches of each. Without them, it's that of one molecule in the continuum, at 55.34 mol/L.", "properties": "Charges, spins and Wiberg's bond orders are of ωB97M-V's orbitals in SMD, in intrinsic atomic orbitals that are built on the free atoms' Hartree–Fock orbitals. The frontier levels are that calculation's too, where the lowest empty one is often a diffuse state, and the dipole is about the centre of mass.", "tests": "Of 464 species that were searched again with twice the starts, 13 came out over 14 kJ/mol lower with outer waters, which is 2.5 powers of ten in a constant, and 13 as much higher. The largest fall was 25 kJ/mol. Of 925 searches of outer waters on ions that had several, 1 ended over 25 kJ/mol above their middle one, or the lower of two. Such a stray is left out, but wouldn't be noticed in a complex with a ligand, which nearly always has only one. In 189 reactions with no outer waters, ωB97M-V/def2-QZVPPD was 2.9 kJ/mol from the main method on average (4.2% of their free energies' mean size). In 189 reactions with no outer waters, ωB97M-V by Psi4 was 0.9 kJ/mol from the main method on average (1.3% of their free energies' mean size).", "runs": "The runs below include those on rival forms, whose warnings needn't apply to the forms that are used."}, "results": [{"model": "with 12 outer waters", "equation": "[Sr(H₂O)₉]²⁺ + C₄H₄O₆²⁻ ⇌ [Sr(C₄H₄O₆)(H₂O)₆] + 3 H₂O", "known_error": "Against 553 binding constants that were measured, or follow from measured constants, ωB97M-V's values with 12 outer waters were 2.5 powers of ten off on average (50% of their mean size), with a mean error of +1.8. The other methods' average misses were: PBE0-D3(BJ) 3.3, r²SCAN-D4 2.9, CCSD(T) 2.5 (on 131). Between like-charged cases that differ only in the ion or the ligand, the 2741 changes were off by 67% of their measured mean size, and 92% of the 1754 of a power of ten or more had the right sign. Within one oxidation state, the 2708 changes were off by 67% of their measured mean size, and 92% of the 1736 of a power of ten or more had the right sign. The check of ωB97M-V, whose marks were 2 powers of ten, 50% and 85%, was missed. For the 80 with a ligand that we class, like this one, as binding by three or more donors, the mean error was +6.2, with a standard deviation of 4.0. For the 77 with this case's charges, the mean error was +2.1, with a standard deviation of 2.1. For the 11 with this ion, the mean error was +0.3, with a standard deviation of 3.9. For the 13 with this ligand, the mean error was +1.7, with a standard deviation of 2.1.", "scatter": "Independent searches of one solute's outer waters scatter by about 6 kJ/mol, which here is a standard deviation of about 1.4 in the value.", "log₁₀ K of binding": {"ωB97M-V": 0.5, "PBE0-D3(BJ)": 4.0, "r²SCAN-D4": 2.2}, "agreement": "The 3 methods agree in sign, and span 3.5. They share the structures and the model of the water, whose errors aren't in that spread."}, {"model": "with no outer waters", "equation": "[Sr(H₂O)₉]²⁺ + C₄H₄O₆²⁻ ⇌ [Sr(C₄H₄O₆)(H₂O)₆] + 3 H₂O", "known_error": "Against 553 binding constants that were measured, or follow from measured constants, ωB97M-V's values with no outer waters were 9.3 powers of ten off on average (185% of their mean size), with a mean error of +9.3. The other methods' average misses were: PBE0-D3(BJ) 10.0, r²SCAN-D4 10.1, LC-ωPBE-D3(BJ) 10.4, CCSD(T) 9.1 (on 188). Between like-charged cases that differ only in the ion or the ligand, the 2741 changes were off by 121% of their measured mean size, and 93% of the 1754 of a power of ten or more had the right sign. Within one oxidation state, the 2708 changes were off by 120% of their measured mean size, and 93% of the 1736 of a power of ten or more had the right sign. The check of ωB97M-V, whose marks were 2 powers of ten, 50% and 85%, was missed. For the 80 with a ligand that we class, like this one, as binding by three or more donors, the mean error was +16.8, with a standard deviation of 9.9. For the 77 with this case's charges, the mean error was +10.2, with a standard deviation of 3.4. For the 11 with this ion, the mean error was +4.6, with a standard deviation of 4.9. For the 13 with this ligand, the mean error was +6.7, with a standard deviation of 3.4.", "log₁₀ K of binding": {"ωB97M-V": 5.2, "PBE0-D3(BJ)": 5.5, "r²SCAN-D4": 5.2, "LC-ωPBE-D3(BJ)": 5.4}, "agreement": "The 4 methods agree in sign, and span 0.3, or 6% of ωB97M-V's value. They share the structures and the model of the water, whose errors aren't in that spread.", "in_another_continuum": {"ωB97M-V in C-PCM": 7.9}}], "free_energy's_parts_kJ_per_mol": {"ωB97M-V energy in a vacuum": -1279.6, "ωB97M-V SMD solvation": 1254.6, "B3LYP-D4 nuclear motion, with spin and symmetry": -4.9, "total with no outer waters": -29.9, "ωB97M-V change to the model with outer waters": 27.1, "total with 12 outer waters": -2.7}, "species": [{"species": "[Sr(H₂O)₉]²⁺", "spin": "singlet", "coordination_number": 9, "shape": "tricapped trigonal prismatic", "bonds_to_the_centre": [{"donor": "H₂O", "B3LYP-D4_lengths_Å": [2.649, 2.651, 2.651, 2.652, 2.655, 2.657, 2.689, 2.695, 2.705], "ωB97M-V_bond_orders": [0.05, 0.05, 0.05, 0.05, 0.05, 0.05, 0.04, 0.04, 0.04]}], "ωB97M-V_charges_e": {"Sr": 1.78, "H₂O, on average": 0.02}, "most_positive_proton": {"on": "O", "ωB97M-V_charge_e": 0.421, "B3LYP-D4_bond_length_Å": 0.969}, "ωB97M-V_levels_eV": {"highest filled": -11.911, "lowest empty": 0.243}, "ωB97M-V_dipole_D": 2.16, "ωB97M-V_SMD_solvation_energy_kJ_per_mol": -810.6, "B3LYP-D4_zero_point_energy_kJ_per_mol": 547.8, "B3LYP-D4_symmetric_stretch_of_the_bonds_to_the_centre_cm⁻¹": 219, "symmetry_number": 6, "searched": {"relaxations by the learned potential": 264, "constitutions ranked by DFT": 10, "forms that DFT began to relax": 6}, "other_forms": [{"form": "[Sr(H₂O)₈]²⁺", "spin": "singlet", "shape": "square antiprismatic", "donors": {"H₂O": 8}, "free_energy_above_it_with_no_outer_waters_kJ_per_mol": {"ωB97M-V": 1.1, "PBE0-D3(BJ)": -2.7, "r²SCAN-D4": 2.9, "LC-ωPBE-D3(BJ)": -4.3}}, {"form": "[Sr(H₂O)₇]²⁺", "spin": "singlet", "shape": "capped trigonal prismatic", "donors": {"H₂O": 7}, "free_energy_above_it_with_no_outer_waters_kJ_per_mol": {"ωB97M-V": 0.8, "PBE0-D3(BJ)": -6.0, "r²SCAN-D4": 3.9, "LC-ωPBE-D3(BJ)": -8.9}}], "forms_compared_with_outer_waters": {"about": "Each is from its own search, and as DFT left it. Their free energies are by ωB97M-V and the learned potential's vibrations, and are unsure by about 10 kJ/mol. ", "forms": [{"form": "[Sr(H₂O)₉]²⁺", "spin": "singlet", "shape": "capped square antiprismatic", "donors": {"H₂O": 9}, "free_energy_kJ_per_mol": 0}, {"form": "[Sr(H₂O)₇]²⁺", "spin": "singlet", "shape": "capped trigonal prismatic", "donors": {"H₂O": 7}, "free_energy_kJ_per_mol": 7}]}, "its_clusters_with_outer_waters": [{"hydrogen_bonds_given_to_the_outer_waters": 16, "hydrogen_bonds_taken_from_them": 8, "ωB97M-V_charge_on_them_e": 0.35, "B3LYP-D4_bonds_to_the_centre_Å": {"H₂O": [2.667, 2.672, 2.692, 2.709, 2.725, 2.726, 2.738, 2.742, 2.793]}, "ωB97M-V_chemical_potential_less_that_with_no_outer_waters_kJ_per_mol": 20.3}, {"hydrogen_bonds_given_to_the_outer_waters": 15, "hydrogen_bonds_taken_from_them": 6, "ωB97M-V_charge_on_them_e": 0.44, "B3LYP-D4_bonds_to_the_centre_Å": {"H₂O": [2.648, 2.669, 2.695, 2.701, 2.701, 2.717, 2.749, 2.789, 2.792]}, "ωB97M-V_chemical_potential_less_that_with_no_outer_waters_kJ_per_mol": 24.8}]}, {"species": "C₄H₄O₆²⁻", "spin": "singlet", "the_ligands'_movable_protons_are_on": {"alcohol O": 2}, "most_positive_proton": {"on": "O", "ωB97M-V_charge_e": 0.388, "B3LYP-D4_bond_length_Å": 0.979}, "ωB97M-V_most_negative_donor's_charge_e": -0.76, "ωB97M-V_levels_eV": {"highest filled": -9.441, "lowest empty": 1.04}, "ωB97M-V_dipole_D": 1.06, "ωB97M-V_SMD_solvation_energy_kJ_per_mol": -818.2, "B3LYP-D4_zero_point_energy_kJ_per_mol": 233.3, "symmetry_number": 2, "searched": {"relaxations by the learned potential": 220, "constitutions ranked by DFT": 2, "forms that DFT began to relax": 2}, "its_clusters_with_outer_waters": [{"hydrogen_bonds_given_to_the_outer_waters": 0, "hydrogen_bonds_taken_from_them": 10, "ωB97M-V_charge_on_them_e": -0.6, "ωB97M-V_chemical_potential_less_that_with_no_outer_waters_kJ_per_mol": -13.2}, {"hydrogen_bonds_given_to_the_outer_waters": 0, "hydrogen_bonds_taken_from_them": 9, "ωB97M-V_charge_on_them_e": -0.59, "ωB97M-V_chemical_potential_less_that_with_no_outer_waters_kJ_per_mol": -13.2}, {"hydrogen_bonds_given_to_the_outer_waters": 0, "hydrogen_bonds_taken_from_them": 9, "ωB97M-V_charge_on_them_e": -0.6, "ωB97M-V_chemical_potential_less_that_with_no_outer_waters_kJ_per_mol": -10.6}]}, {"species": "[Sr(C₄H₄O₆)(H₂O)₆]", "spin": "singlet", "coordination_number": 8, "shape": "dodecahedral", "bonds_to_the_centre": [{"donor": "carboxyl O of C₄H₄O₆", "B3LYP-D4_lengths_Å": [2.59, 2.593], "ωB97M-V_bond_orders": [0.06, 0.06]}, {"donor": "H₂O", "B3LYP-D4_lengths_Å": [2.613, 2.614, 2.633, 2.642, 2.643, 2.652], "ωB97M-V_bond_orders": [0.05, 0.05, 0.05, 0.05, 0.05, 0.04]}], "ωB97M-V_charges_e": {"Sr": 1.77, "C₄H₄O₆": -1.77, "H₂O, on average": -0.0}, "the_ligands'_movable_protons_are_on": {"alcohol O": 2}, "most_positive_proton": {"on": "O", "ωB97M-V_charge_e": 0.423, "B3LYP-D4_bond_length_Å": 0.97}, "ωB97M-V_levels_eV": {"highest filled": -9.529, "lowest empty": 0.415}, "ωB97M-V_dipole_D": 26.89, "ωB97M-V_SMD_solvation_energy_kJ_per_mol": -281.8, "B3LYP-D4_zero_point_energy_kJ_per_mol": 611.1, "symmetry_number": 2, "searched": {"relaxations by the learned potential": 792, "constitutions ranked by DFT": 90, "forms that DFT began to relax": 18}, "other_forms": [{"form": "[Sr(C₄H₄O₆)(H₂O)₅]", "spin": "singlet", "shape": "dodecahedral", "donors": {"alcohol OH of C₄H₄O₆": 2, "carboxyl O of C₄H₄O₆": 1, "H₂O": 5}, "the_ligands'_movable_protons_are_on": {"alcohol O, bound to the centre": 2}, "free_energy_above_it_with_no_outer_waters_kJ_per_mol": {"ωB97M-V": -6.2, "PBE0-D3(BJ)": -7.3, "r²SCAN-D4": -1.1, "LC-ωPBE-D3(BJ)": -13.2}}, {"form": "[Sr(C₄H₄O₆)(H₂O)₇]", "spin": "singlet", "shape": "capped square antiprismatic", "donors": {"carboxyl O of C₄H₄O₆": 2, "H₂O": 7}, "the_ligands'_movable_protons_are_on": {"alcohol O": 2}, "free_energy_above_it_with_no_outer_waters_kJ_per_mol": {"ωB97M-V": 11.3, "PBE0-D3(BJ)": 13.4, "r²SCAN-D4": 9.2, "LC-ωPBE-D3(BJ)": 16.3}}], "B3LYP-D4_harmonic_wavenumbers_cm⁻¹": "29 35 49 54 57 64 66 75 81 85 86 104 111 113 120 124 126 135 142 161 164 174 186 189 193 200 205 208 213 221 232 235 238 250 261 266 273 288 334 336 341 350 362 381 397 407 470 510 524 563 694 706 743 773 783 806 936 950 1045 1085 1088 1210 1220 1252 1335 1369 1374 1444 1462 1570 1573 1576 1581 1589 1593 1605 1620 3087 3098 3342 3368 3685 3687 3770 3771 3772 3773 3820 3824 3849 3849 3850 3853", "B3LYP-D4_atoms_Å": "Sr 0.000 0.000 0.000; O 1.521 0.795 1.943; C 1.797 0.101 2.959; O 2.485 -0.956 2.961; C 1.208 0.541 4.308; O 2.023 0.105 5.382; C -0.243 0.008 4.502; O -0.817 0.594 5.658; C -1.114 0.270 3.264; O -1.038 -0.549 2.309; O -1.816 1.317 3.278; H 1.166 1.640 4.337; H -0.179 -1.078 4.666; O 0.904 -1.155 -2.199; O -1.210 0.950 -2.161; O -1.863 -1.787 -0.414; O -1.618 1.974 0.648; O 1.577 1.883 -0.892; O 1.506 -2.065 0.669; H -1.873 -2.340 -1.210; H 1.678 -1.738 -2.175; H 2.158 -2.419 0.048; H -2.036 1.437 -2.014; H -1.808 1.868 1.614; H 2.418 2.069 -0.448; H 2.432 -0.730 5.090; H -1.307 1.378 5.349; H 1.737 2.065 -1.830; H -2.134 -2.377 0.306; H 2.021 -1.781 1.465; H 1.003 -0.645 -3.018; H -1.358 2.899 0.529; H -1.377 0.409 -2.947", "forms_compared_with_outer_waters": {"about": "Each is from its own search, and as DFT left it. Their free energies are by ωB97M-V and B3LYP-D4's vibrations, since the learned potential's were in doubt here.", "forms": [{"form": "[Sr(C₄H₄O₆)(H₂O)₆]", "spin": "singlet", "shape": "square antiprismatic", "donors": {"carboxyl O of C₄H₄O₆": 2, "H₂O": 6}, "the_ligands'_movable_protons_are_on": {"alcohol O": 2}, "free_energy_kJ_per_mol": 0}, {"form": "[Sr(C₄H₄O₆)(H₂O)₆]", "spin": "singlet", "shape": "dodecahedral", "donors": {"carboxyl O of C₄H₄O₆": 2, "H₂O": 6}, "the_ligands'_movable_protons_are_on": {"alcohol O": 2}, "free_energy_kJ_per_mol": 8}, {"form": "[Sr(C₄H₄O₆)(H₂O)₅]", "spin": "singlet", "shape": "square antiprismatic", "donors": {"alcohol OH of C₄H₄O₆": 2, "carboxyl O of C₄H₄O₆": 1, "H₂O": 5}, "the_ligands'_movable_protons_are_on": {"alcohol O, bound to the centre": 2}, "free_energy_kJ_per_mol": 9}]}, "its_clusters_with_outer_waters": [{"hydrogen_bonds_given_to_the_outer_waters": 9, "hydrogen_bonds_taken_from_them": 7, "ωB97M-V_charge_on_them_e": 0.12, "B3LYP-D4_bonds_to_the_centre_Å": {"carboxyl O of C₄H₄O₆": [2.563, 2.665], "H₂O": [2.644, 2.645, 2.655, 2.673, 2.696, 2.698]}, "ωB97M-V_chemical_potential_less_that_with_no_outer_waters_kJ_per_mol": 10.3}], "the_first_cluster's_B3LYP-D4_atoms_Å": "Sr 0.000 0.000 0.000; O 1.950 0.759 1.651; C 2.303 0.063 2.649; O 2.916 -1.032 2.586; C 1.933 0.571 4.050; O 2.892 0.148 5.004; C 0.516 0.096 4.484; O 0.157 0.723 5.703; C -0.528 0.381 3.394; O -0.622 -0.445 2.446; O -1.185 1.450 3.509; H 1.931 1.671 4.041; H 0.564 -0.990 4.656; O 0.741 -0.900 -2.433; O -1.808 0.607 -1.846; O -1.643 -2.069 -0.127; O -1.504 1.995 0.865; O 1.287 1.985 -1.244; O 1.718 -2.047 0.363; H -1.685 -2.334 -1.078; H 1.686 -1.175 -2.367; H 2.347 -2.039 -0.395; H -2.683 0.690 -1.391; H -1.456 1.986 1.852; H 2.244 1.856 -1.074; H 3.188 -0.737 4.727; H -0.367 1.508 5.458; H 1.188 1.889 -2.221; H -1.211 -2.833 0.328; H 2.263 -1.781 1.145; H 0.741 -0.141 -3.058; H -1.167 2.862 0.537; H -1.930 -0.050 -2.548; O 3.333 -1.449 -1.771; H 3.650 -0.612 -1.364; H 4.107 -1.883 -2.197; O -0.917 3.043 -5.075; H -1.451 3.200 -4.255; H -1.518 2.591 -5.687; O -2.059 3.265 -2.624; H -3.023 3.364 -2.435; H -1.881 2.322 -2.398; O -0.397 4.095 -0.533; H -1.025 3.958 -1.279; H 0.334 3.473 -0.747; O -4.057 -1.325 0.919; H -3.209 -1.669 0.540; H -4.746 -1.919 0.585; O -0.072 -3.968 1.077; H 0.029 -4.794 0.581; H 0.687 -3.399 0.796; O -3.893 1.174 -0.193; H -3.131 1.546 0.314; H -4.082 0.298 0.225; O -4.720 3.232 -1.832; H -5.334 2.928 -2.518; H -4.576 2.449 -1.252; O 0.947 1.430 -3.928; H 1.750 1.474 -4.467; H 0.272 1.983 -4.403; O -1.320 -2.662 -2.792; H -1.941 -2.290 -3.436; H -0.543 -2.050 -2.793; O 3.746 0.952 -0.418; H 3.232 0.831 0.418; H 4.578 1.377 -0.162; O 5.500 -2.672 -2.974; H 5.693 -3.545 -2.596; H 5.355 -2.844 -3.918"}], "run_times": ["a search by a learned potential (OrbMol-v2, with a cheap continuum), with single points by B3LYP-D4 in C-PCM water in PySCF, 2 runs (3 to 28 atoms): 18 to 213 s each on 8 vCPUs (AMD EPYC, Intel Xeon).", "relaxation of the likeliest forms by B3LYP-D4 in C-PCM water, in PySCF, 2 runs (14 to 28 atoms): 79 to 1,068 s each on 8 vCPUs (AMD EPYC).", "a search by a learned potential (OrbMol-v2, with a cheap continuum), with single points and forces by B3LYP-D4 in C-PCM water in PySCF (28 atoms): 364 s on 8 vCPUs (AMD EPYC).", "relaxation of the likeliest forms by B3LYP-D4 in C-PCM water, in PySCF (3 atoms): 17 s on 4 vCPUs (AMD EPYC).", "vibrations by B3LYP-D4 in C-PCM water, in PySCF (3 atoms): 5 s on 4 vCPUs (AMD EPYC).", "def2-TZVPD single points in PySCF, in four functionals in SMD water, and in ωB97M-V also in C-PCM and a vacuum, 6 runs (3 to 28 atoms): 11 to 888 s each on 4 vCPUs (AMD EPYC, Intel Xeon).", "vibrations by B3LYP-D4 in C-PCM water, in PySCF, 5 runs (14 to 30 atoms): 124 to 1,622 s each on 16 vCPUs (AMD EPYC, Intel Xeon).", "a search of outer waters by a learned potential (OrbMol-v2, with a cheap continuum), 10 runs (50 to 72 atoms): 907 to 1,968 s each on 32 vCPUs (AMD EPYC, Intel Xeon).", "relaxation with outer waters by B3LYP-D4 in C-PCM water, in PySCF, 7 runs (50 to 64 atoms): 671 to 1,165 s each on 16 vCPUs (AMD EPYC, Intel Xeon).", "def2-TZVPD single points in PySCF, in three functionals in SMD water, 3 runs (64 to 66 atoms): 872 to 1,482 s each on 32 vCPUs (AMD EPYC, Intel Xeon).", "def2-TZVPD single points in PySCF, in three functionals in SMD water, 5 runs (50 to 58 atoms): 1,025 to 1,261 s each on 16 vCPUs (AMD EPYC, Intel Xeon).", "vibrations with outer waters by B3LYP-D4 in C-PCM water, in PySCF, 27 runs (50 to 72 atoms): 1,319 to 7,185 s each on 32 vCPUs (AMD EPYC, Intel Xeon).", "a search by a learned potential (OrbMol-v2, with a cheap continuum), with single points by B3LYP-D4 in C-PCM water in PySCF, 2 runs (14 to 36 atoms): 129 to 1,402 s each on 16 vCPUs (AMD EPYC).", "relaxation of the likeliest forms by B3LYP-D4 in C-PCM water, in PySCF, 3 runs (33 to 36 atoms): 1,578 to 2,593 s each on 16 vCPUs (AMD EPYC).", "a search by a learned potential (OrbMol-v2, with a cheap continuum), with single points and forces by B3LYP-D4 in C-PCM water in PySCF, 2 runs (36 atoms): 1,173 to 1,248 s each on 16 vCPUs (AMD EPYC, Intel Xeon).", "def2-TZVPD single points in PySCF, in four functionals in SMD water, and in ωB97M-V also in C-PCM and a vacuum, 10 runs (27 to 36 atoms): 804 to 1,591 s each on 8 vCPUs (AMD EPYC, Intel Xeon).", "vibrations by B3LYP-D4 in C-PCM water, in PySCF, 2 runs (33 to 36 atoms): 1,309 to 1,418 s each on 32 vCPUs (AMD EPYC).", "relaxation with outer waters by B3LYP-D4 in C-PCM water, in PySCF, 3 runs (66 to 72 atoms): 1,176 to 1,990 s each on 32 vCPUs (AMD EPYC, Intel Xeon).", "def2-TZVPD single points in PySCF, in three functionals in SMD water, 2 runs (69 to 72 atoms): 1,146 to 1,278 s each on 60 vCPUs (Intel Xeon)."]}